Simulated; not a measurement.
{"series": "Pd through openings in monolayer 1T-SnS₂", "what_changes": "the opening", "about": "These values are gathered from the members' own records, and the series may have further members that aren't given here. A pair of members is compared in the methods that have both. The methods disagree on it if two put it in opposite orders, each by more than any stated margin, and it's otherwise too close to tell if one is within that margin. Signs are counted likewise. A percentage is null where the mean size is within the margin. Agreement between methods doesn't show that they're right.", "quantities": [{"quantity": "the barrier for one neutral atom to pass through, from where it lands on the upper face (0 where it falls into the opening; a low one can hide a deep trap, as it leaves out the energy to get away), in eV", "methods_and_checks": ["Plane-wave PAW DFT in our DFT code, on a neutral, free-standing sheet. r²SCAN+rVV10 (in TaS₂ and NbS₂, rev-vdW-DF2) relaxed the minima and paths, which the learned potential PET-MAD-S 1.6 proposed, and the other functionals are single points at its structures. The barriers are unchecked, as we found no measured one for a metal's passage through a known opening. Against related measurements, mostly on supported sheets or bulk crystals, r²SCAN+rVV10 missed two of our marks. Taking a top under the free atom's energy plus 0.3 eV as passable, it gave 4 of 5 reported outcomes (3 of them inferred with DFT's help), but not the only one that was blocked, Au at bilayer silica. For K on graphene it gave a binding 46% (0.46 eV) stronger, and a height just over 7% lower, than those on graphite, against marks of 25% and 7%. It met our marks on 6 bond lengths in graphene's holes (1.2% off on average; 4 are EXAFS fits of N-doped carbon powders) and on adatoms' sites and magnetism (5 of 6 right, but not Co's site). The search can miss a lower path or minimum. A second one, with other random starts and twice the effort, moved 5 of 58 random cases' barriers by over 0.1 eV: one down by 0.4 eV (53%), and four up by 8 to 14%. Another learned potential led DFT to a barrier over 0.1 eV lower in 2 of 27 (by 4 to 5%), and to such a deeper minimum in 1 of 28 (by 7% of its binding). Cells about twice as large moved 10 barriers by 0.05 eV on average (1.5% of their mean, but 45% of the smallest), and their binding energies by up to 7%, though the cases that depend most on the k-mesh weren't among them. In 4 cases VASP, on the same structures, differed by up to 0.02 eV in the barrier (at most 8%) and up to 0.13 eV in the binding energy (29% of that one)."], "members": [{"member": "no defect", "r²SCAN+rVV10": 2.14, "HSE06+rVV10": 2.08, "rev-vdW-DF2": 2.03, "RPBE": 2.02}, {"member": "one S vacancy in the upper face", "note": "On the way from below the atom meets a trap, out of which it has to climb about 1.5 eV in r²SCAN+rVV10, more than the barrier from that side.", "r²SCAN+rVV10": 1.38, "HSE06+rVV10": 1.2, "rev-vdW-DF2": 1.32, "RPBE": 1.51}, {"member": "two S vacancies, one in each face and as close as they can be", "r²SCAN+rVV10": 1.56, "HSE06+rVV10": 1.62, "rev-vdW-DF2": 1.42, "RPBE": 1.39}], "agreement": {"margin": 0.1, "all methods": {"on_each_member's_sign": {"agree": 3, "disagree": 0}, "on_each_pair's_order": {"agree": 2, "disagree": 1}}, "HSE06+rVV10 against r²SCAN+rVV10": {"on_each_member's_sign": {"agree": 3, "disagree": 0}, "on_each_pair's_order": {"agree": 3, "disagree": 0}, "mean_difference": -0.06, "mean_absolute_difference_as_percent_of_the_mean_size": 5.9, "mean_absolute_difference_in_changes_between_members_as_percent_of_their_mean_size": 31.6}, "rev-vdW-DF2 against r²SCAN+rVV10": {"on_each_member's_sign": {"agree": 3, "disagree": 0}, "on_each_pair's_order": {"agree": 2, "disagree": 0, "too_close_to_tell": 1}, "mean_difference": -0.103, "mean_absolute_difference_as_percent_of_the_mean_size": 6.1, "mean_absolute_difference_in_changes_between_members_as_percent_of_their_mean_size": 10.5}, "RPBE against r²SCAN+rVV10": {"on_each_member's_sign": {"agree": 3, "disagree": 0}, "on_each_pair's_order": {"agree": 2, "disagree": 1}, "mean_difference": -0.0533, "mean_absolute_difference_as_percent_of_the_mean_size": 8.3, "mean_absolute_difference_in_changes_between_members_as_percent_of_their_mean_size": 39.5}}}, {"quantity": "the atom's binding energy in the deepest minimum that was found at the opening with the sheet's atoms in their places, from the free atom (positive where it binds), in eV", "methods_and_checks": ["Plane-wave PAW DFT in our DFT code, on a neutral, free-standing sheet. r²SCAN+rVV10 (in TaS₂ and NbS₂, rev-vdW-DF2) relaxed the minima and paths, which the learned potential PET-MAD-S 1.6 proposed, and the other functionals are single points at its structures. The barriers are unchecked, as we found no measured one for a metal's passage through a known opening. Against related measurements, mostly on supported sheets or bulk crystals, r²SCAN+rVV10 missed two of our marks. Taking a top under the free atom's energy plus 0.3 eV as passable, it gave 4 of 5 reported outcomes (3 of them inferred with DFT's help), but not the only one that was blocked, Au at bilayer silica. For K on graphene it gave a binding 46% (0.46 eV) stronger, and a height just over 7% lower, than those on graphite, against marks of 25% and 7%. It met our marks on 6 bond lengths in graphene's holes (1.2% off on average; 4 are EXAFS fits of N-doped carbon powders) and on adatoms' sites and magnetism (5 of 6 right, but not Co's site). The search can miss a lower path or minimum. A second one, with other random starts and twice the effort, moved 5 of 58 random cases' barriers by over 0.1 eV: one down by 0.4 eV (53%), and four up by 8 to 14%. Another learned potential led DFT to a barrier over 0.1 eV lower in 2 of 27 (by 4 to 5%), and to such a deeper minimum in 1 of 28 (by 7% of its binding). Cells about twice as large moved 10 barriers by 0.05 eV on average (1.5% of their mean, but 45% of the smallest), and their binding energies by up to 7%, though the cases that depend most on the k-mesh weren't among them. In 4 cases VASP, on the same structures, differed by up to 0.02 eV in the barrier (at most 8%) and up to 0.13 eV in the binding energy (29% of that one)."], "members": [{"member": "no defect", "r²SCAN+rVV10": 3.59, "HSE06+rVV10": 3.05, "rev-vdW-DF2": 3.33, "RPBE": 2.38}, {"member": "one S vacancy in the upper face", "r²SCAN+rVV10": 4.73, "HSE06+rVV10": 4.18, "rev-vdW-DF2": 4.25, "RPBE": 3.23}, {"member": "two S vacancies, one in each face and as close as they can be", "r²SCAN+rVV10": 4.85, "HSE06+rVV10": 4.37, "rev-vdW-DF2": 4.29, "RPBE": 3.32}], "agreement": {"margin": 0.1, "all methods": {"on_each_member's_sign": {"agree": 3, "disagree": 0}, "on_each_pair's_order": {"agree": 2, "disagree": 0, "too_close_to_tell": 1}}, "HSE06+rVV10 against r²SCAN+rVV10": {"on_each_member's_sign": {"agree": 3, "disagree": 0}, "on_each_pair's_order": {"agree": 3, "disagree": 0}, "mean_difference": -0.523, "mean_absolute_difference_as_percent_of_the_mean_size": 11.9, "mean_absolute_difference_in_changes_between_members_as_percent_of_their_mean_size": 5.6}, "rev-vdW-DF2 against r²SCAN+rVV10": {"on_each_member's_sign": {"agree": 3, "disagree": 0}, "on_each_pair's_order": {"agree": 2, "disagree": 0, "too_close_to_tell": 1}, "mean_difference": -0.433, "mean_absolute_difference_as_percent_of_the_mean_size": 9.9, "mean_absolute_difference_in_changes_between_members_as_percent_of_their_mean_size": 23.8}, "RPBE against r²SCAN+rVV10": {"on_each_member's_sign": {"agree": 3, "disagree": 0}, "on_each_pair's_order": {"agree": 2, "disagree": 0, "too_close_to_tell": 1}, "mean_difference": -1.41, "mean_absolute_difference_as_percent_of_the_mean_size": 32.2, "mean_absolute_difference_in_changes_between_members_as_percent_of_their_mean_size": 25.4}}}]}